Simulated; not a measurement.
{"formula": "CaAgBi", "space_group": "P6_3mc", "property": "Seebeck coefficient against doping and temperature", "of": {"carriers": "electrons"}, "method": {"name": "Boltzmann equation at a constant relaxation time, on r²SCAN's bands with spin–orbit coupling and without rVV10", "program": "The DFT code and BoltzTraP2 26.3.1", "known_error": "In our tests on six undoped semimetals at 300 K, it had the wrong sign in four, and missed the measured coefficients by 9 to 177 μV/K. In later tests with the DFT code on ScAs and WSi₂, whose bands overlap by over 1 eV, it had the right signs, and missed their small coefficients by up to 7 μV/K. Our only test on a doped crystal whose bands overlap by over 0.1 eV in r²SCAN was Cu₃SbSe₄, which is really a semiconductor, and there it missed measured coefficients by up to 340 μV/K."}, "notes": ["BoltzTraP2 interpolated the bands from 569 k-points that symmetry leaves distinct, and misses further points near the edges by about 2 meV.", "Each mass is that of one parabolic band with as many electrons and the same conductivity or Seebeck coefficient. Those are of the electrons alone, and count the undoped crystal's own among them.", "The values without an axis are for grains of all orientations side by side.", "While one sign of carrier conducts, the coefficient depends on how the relaxation time changes with energy, and not on its length. The second set of values has scattering in proportion to the density of states, which in doped crystals missed measurements by more, nearly always falling short, and sometimes had the wrong sign. Among undoped semimetals it had the measured sign in CoSi, NbP, NbAs, TaAs and ScAs, but on r²SCAN's bands not in Fe₂VAl.", "Doping only moves the Fermi level in the static crystal's bands, which is crude at 10²¹ per cm³. Phonon drag and polarons are left out, and whether the crystal can be so doped or so heated isn't calculated."], "caution": "Some of these results are doubtful; see the notes after them.", "values": {"net_doping_per_cm3": [1e+18, 1e+19, 1e+20, 1e+21], "seebeck_coefficient_microvolt_per_K": {"300 K": [-45, -47, -59, -54], "600 K": [-62, -66, -94, -94], "900 K": [-71, -75, -106, -121]}, "seebeck_coefficient_with_scattering_by_density_of_states_microvolt_per_K": {"300 K": [65, 62, 25, -21], "600 K": [67, 68, 65, -23], "900 K": [56, 57, 62, -3]}, "seebeck_coefficient_by_axis_microvolt_per_K": {"a": {"300 K": [-54, -56, -66, -54], "600 K": [-77, -82, -107, -94], "900 K": [-89, -93, -122, -121]}, "c": {"300 K": [-12, -14, -27, -55], "600 K": [-8, -11, -38, -96], "900 K": [-8, -11, -42, -123]}}, "conductivity_over_relaxation_time_1e18_per_ohm_m_s": {"300 K": [12, 13, 17, 67], "600 K": [15, 15, 18, 66], "900 K": [18, 18, 21, 65]}, "conductivity_over_relaxation_time_by_axis_1e18_per_ohm_m_s": {"a": {"300 K": [14, 15, 21, 88], "600 K": [17, 18, 22, 86], "900 K": [21, 22, 26, 84]}, "c": {"300 K": [8.4, 8.4, 9.4, 24], "600 K": [9.8, 9.8, 10, 26], "900 K": [12, 12, 12, 27]}}, "undoped_seebeck_coefficient_microvolt_per_K": {"300 K": -44, "600 K": -62, "900 K": -71}, "undoped_seebeck_coefficient_with_scattering_by_density_of_states_microvolt_per_K": {"300 K": 66, "600 K": 67, "900 K": 56}, "undoped_seebeck_coefficient_by_axis_microvolt_per_K": {"a": {"300 K": -54, "600 K": -77, "900 K": -89}, "c": {"300 K": -11, "600 K": -7, "900 K": -7}}, "undoped_conductivity_over_relaxation_time_1e18_per_ohm_m_s": {"300 K": 12, "600 K": 15, "900 K": 18}, "undoped_conductivity_over_relaxation_time_by_axis_1e18_per_ohm_m_s": {"a": {"300 K": 14, "600 K": 17, "900 K": 21}, "c": {"300 K": 8.4, "600 K": 9.8, "900 K": 12}}, "undoped_carriers_of_each_sign_per_cm3": {"300 K": 6.6e+19, "600 K": 8.5e+19, "900 K": 1.1e+20}, "fermi_level_above_the_conduction_band_bottom_eV": {"300 K": [0.04, 0.04, 0.08, 0.25], "600 K": [0.01, 0.01, 0.06, 0.24], "900 K": [-0.03, -0.02, 0.02, 0.21]}, "conductivity_mass_in_electron_masses": {"300 K": [0.36, 0.36, 0.38, 0.43], "600 K": [0.39, 0.39, 0.4, 0.44], "900 K": [0.42, 0.42, 0.42, 0.46]}, "seebeck_mass_in_electron_masses": {"300 K": [1.1, 1.1, 1.2, 1.9], "600 K": [1.3, 1.3, 1.4, 1.8], "900 K": [1.5, 1.5, 1.6, 1.7]}, "highest_power_factor_over_relaxation_time_1e10_W_per_m_K2_s": {"300 K": 19, "600 K": 59, "900 K": 94}, "doping_at_that_power_factor_per_cm3": {"300 K": 1e+21, "600 K": 1e+21, "900 K": 1e+21}, "seebeck_coefficient_at_that_power_factor_microvolt_per_K": {"300 K": -54, "600 K": -94, "900 K": -121}, "with_a_coefficient_of_at_least_100_microvolt_per_K": {"highest_power_factor_over_relaxation_time_1e10_W_per_m_K2_s": {"600 K": 55}, "doping_at_that_power_factor_per_cm3": {"600 K": 8e+20}, "seebeck_coefficient_at_that_power_factor_microvolt_per_K": {"600 K": -101}}, "overlap_of_these_bands_eV": 0.24}, "structure": {"cell": {"a": 4.826, "c": 7.761}, "sites": [["Ca", "2a", 0, 0, 0], ["Ag", "2b", "1/3", "2/3", 0.1828], ["Bi", "2b", "1/3", "2/3", 0.7842]], "relaxed_in": "r²SCAN+rVV10", "starting_structure": "a calculated one from the Materials Project"}, "ground_state": {"method": "r²SCAN+rVV10", "program": "dft", "energy_above_hull_meV_per_atom": 0, "magnetic_order": "none"}, "notes_on_the_results": {"notes": ["The undoped crystal's own electrons and holes change the coefficient by 10 μV/K or more up to 10²⁰ per cm³ at 300 K, up to 10²⁰ at 600 K and up to 10²¹ at 900 K, and the second set's often at heavier doping and lower temperature too. Those values hang on the overlap, and on giving electrons and holes the same relaxation time. r²SCAN can close a real gap. HSE06 gives these bands no gap.", "The bands have an overlap of 0.24 eV, against a gap of 0.10 eV without spin–orbit coupling. A narrow gap or an overlap can change much with the method, and these results with it.", "Within 0.3 eV of their bottom, the conduction bands have minima at M (3 valleys) and at a point near k = (0.01, 0, 0.15) (2 valleys, 0.16 eV higher). Here k is in the reciprocal axes of the conventional cell. Valleys with a barrier of under 15 meV between them count as one.", "The undoped values hang on the overlap, and the coefficient above all on the assumption that electrons and holes have the same relaxation time. At 300, 600 and 900 K the two sets disagree even in its sign, so the bands alone don't settle it.", "The highest power factor is sought among the dopings of 10¹⁷ to 10²¹ per cm³ that give the coefficient the carriers' own sign, and leave the Fermi level within 0.5 eV of the overlap. At 300, 600 and 900 K it is still rising at one of those limits. At 300 and 600 K its coefficient is under 100 μV/K in size, so the carriers' own conduction of heat would leave a poor thermoelectric.", "The remaining notes are on the crystal's structure and ground state.", "In r²SCAN+rVV10, a gap as narrow as this crystal's is often half the real one, or less."]}, "run_times": {"this_property": ["r²SCAN single point, 2 runs (6 atoms): 6 s (75 k-points) and 9 s (320 k-points) on 4 vCPUs (AMD EPYC).", "r²SCAN single point with band energies, 5 runs (6 atoms, 196 k-points): from 9 s (bands at 3 k-points) to 20 s (bands at 88 k-points) on 4 vCPUs (AMD EPYC), summing to 63 s.", "r²SCAN+SOC single point with band energies, 4 runs (6 atoms, 144 k-points): from 17 s (bands at 30 k-points) to 37 s (bands at 243 k-points) on 16 vCPUs (AMD EPYC), summing to 2.0 min.", "BoltzTraP2, band interpolation and Boltzmann transport (6 atoms, 14 bands, 569 irreducible k-points): 27 s on 4 vCPUs (AMD EPYC).", "BoltzTraP2, band interpolation and search for valleys (6 atoms, 14 bands, 569 irreducible k-points): 21 s on 4 vCPUs (Intel Xeon).", "Together these used 40 vCPU-minutes."]}}